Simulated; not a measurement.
{"formula": "KPaS2", "space_group": "R-3m", "property": "optical response and colour of a metal", "method": {"name": "r²SCAN+rVV10", "program": "dft", "known_error": "In our tests on 21 metals, its reflectance near 633 nm missed the measured one by 4 percentage points in the median, but by 19 to 28 in copper, TiN and AuAl₂, and in an earlier test by 38 in VN."}, "notes": ["The spectrum is that of independent particles, without local fields or spin–orbit coupling. The free electrons' damping isn't calculated, but taken as 0.1 eV. The transitions between bands are smeared by 0.1 eV, and their lifetimes, which would smooth peaks and dips, are left out.", "A reflectance is a flat surface's at normal incidence, and the colour is that of its mirror reflection in daylight. They and ε are means over polarisations. The film is free-standing and has that mean ε, and the sunlight is AM1.5G. The sphere is far smaller than the wavelength, and a value for a range is a mean over photon energy. The dip is the lowest clear local minimum from 390 to 750 nm, and its place is only rough.", "These are the figures of the magnetic order that is given, and can change much with that order. The plasma energy and colour can be far off if the moments are false. Correlation, which makes the electrons of a narrow f band heavier, is left out, so the real plasma energies are probably lower. Its magnetic order, with its orbitals, has less symmetry than the structure, and so adds to any difference between polarisations. Domains, or warmth, would average that part out. r²SCAN+rVV10 misplaces the f levels of Pa, so the transitions from or to them are unreliable.", "The lowest plasmon is taken as the first energy at which ε₁ rises through zero with an ε₂ under 2, or under 5 if that zero is sharp. The strongest peak of energy loss can lie far higher. Over 8 eV ε₁ often grazes zero, so the plasmon can be many eV wide, and another zero could have counted. Its energy hasn't been tested against measurement.", "The remaining notes are on the crystal's structure and ground state.", "Few compounds of Pa have been made, so a missing competing phase is likelier than usual.", "A partly filled 5f shell has several states in r²SCAN, and a calculation can end in one that is up to 0.1 eV per atom above the lowest, with another gap and another ranking of the magnetic orders.", "r²SCAN puts the filled 5f levels of protactinium too high and the empty ones too low, which can close a gap.", "r²SCAN+rVV10 can give a metal moments that are too large, or that the real one lacks, and can choose the wrong order."], "caution": "The crystal's structure or ground state is in some doubt; see the notes after the results.", "values": {"unscreened_plasma_energy_of_free_electrons_eV": 1.25, "polarisation_of_plasmon_and_onset": "across c", "lowest_plasmon_eV": 12.66, "interband_onset_eV": null, "reflectance_percent": {"450 nm": 12, "550 nm": 17, "633 nm": 31, "650 nm": 32}, "permittivity_at_633_nm": {"ε1": 1.5, "ε2": 5.7}, "dip_in_reflectance": {"wavelength_nm": 480, "reflectance_percent": 11}, "interband_ε2": {"0.5 eV": 10, "0.75 eV": 9.5, "1 eV": 8.8, "1.25 eV": 7.4, "1.5 eV": 5.5, "2 eV": 5.0, "3 eV": 0.76, "5 eV": 6.4}, "colour_CIELAB": {"L*": 51, "a*": 15, "b*": 16, "C*": 22}, "sunlight_absorbed_by_an_opaque_piece_percent": 75, "daylight_through_a_10_nm_film_percent": 75, "width_of_hyperbolic_range_eV": null, "absorption_of_a_small_sphere_in_water_um2_per_um3": {"400 to 700 nm": 12, "700 to 1350 nm": 8.4}, "mean_interband_ε2_from_800_to_2500_nm": 8.4}, "structure": {"cell": {"a": 3.984, "c": 22.414}, "sites": [["K", "3a", 0, 0, 0], ["Pa", "3b", 0, 0, 0.5], ["S", "6c", 0, 0, 0.2378]], "relaxed_in": "r²SCAN+rVV10", "starting_structure": "a calculated one from the Open Quantum Materials Database"}, "ground_state": {"method": "r²SCAN+rVV10", "program": "dft", "energy_above_hull_meV_per_atom": 70, "magnetic_order": "antiferromagnetic"}, "notes_on_the_results": {"notes": ["The free electrons' plasma energy is 1.25 eV (1.5 across c and 0.2 along c). The plasmon is given for light polarised across c, where the crystal conducts best. That polarisation's ε₁ first rises through zero at 0.35 eV, but with an ε₂ of 14 that is too damped to count as a plasmon. The lowest zero that is sharp, or has little loss, is the plasmon at 12.66 eV.", "Up to 8 eV, the mean ε₂ of the transitions between bands has local peaks of 13 at 0.9 eV, 6.9 at 1.8 eV and 6.7 at 4.9 eV. For light polarised across c, the ε₂ of the transitions between bands is already over 1 at 0.3 eV, the lowest energy that is looked at, so no onset is given. A clear window, in which it stays under 1 just above the plasmon, is looked for only where the plasmon lies under 5 eV.", "At 633 nm, by axis, ε is 0.04 + 7.4i across c and 4.4 + 2.1i along c. Depending on the polarisation, the reflectance runs from 15 to 40%, a contrast of 24 points by the unrounded values.", "Between 0.5 and 5 eV, a small sphere of it in water absorbs with its most prominent peak at 2.12 eV, where its cross-section for each volume is 22 μm² per μm³ and ε is 0.34 + 3.7i for the polarisation that absorbs most. By 5 eV that cross-section has risen further, to 39. The sphere's plasmon needs ε₁ near −3.5 and a small ε₂.", "From 1.84 eV to 2.07 eV, ε₁ is negative for one polarisation and positive for another, and that is the widest of several such stretches. But to count as hyperbolic it has to be larger in size than ε₂ in both, and no such range is 0.05 eV wide. Within that stretch it comes nearest at 1.92 eV, where ε is 0.59 + 8.3i across c and 4.5 + 2.0i along c.", "The order of its spins splits polarisations that the structure makes alike, so its contrast between polarisations and any hyperbolic range may owe something to that order, and aren't given as values.", "The remaining notes are on the crystal's structure and ground state.", "The ground state's moments on protactinium are the spins alone, without the orbital moments that spin–orbit coupling brings. The real moments on protactinium, and their order, may be quite different, or they may vanish.", "A distortion to a lower symmetry strains the crystal by up to 1.1%, which is averaged out in the structure that is given."]}, "run_times": {"this_property": ["r²SCAN+rVV10 single point with independent-particle optics (8 atoms, 507 k-points, 81 empty bands, k·p interpolation between the k-points, spin-polarised): 17 min on 16 vCPUs (AMD EPYC)."]}}